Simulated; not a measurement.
{"formula": "Ta3Cr3N", "space_group": "Fd-3m", "property": "magnetic ground state among collinear orders", "method": {"name": "r²SCAN", "program": "dft", "known_error": "On metals of V to Ni other than oxides and halides in our tests, it told rightly whether a magnet has a net moment or is an antiferromagnet in 82 of 96, made strong magnets' net moments 14% too large on average, and gave moments to 13 of 22 that have no magnetic order. Its competing phases and elements may have used one too. Put on one zero, their energies agreed within 0.13 meV per atom in nine of ten, but about one magnetic run in fifty ended in another state."}, "notes": ["The moments are spins alone, and a site's is that within a sphere whose radius is about 0.4 of its atom's shortest bond.", "A label such as Cr1 counts that element's sites, in the structure's order.", "The values with spin–orbit coupling rest on a further run, with no atom moved and the spins started along c. All the others leave it out.", "The polarisation is averaged over about 0.1 eV.", "Moments that are too large can reverse the polarisation's sign, as they do in iron.", "In our tests r²SCAN made most magnetic metals' net moments too large, a few by over half. A weak moment can be several times too large, and even a large one may not be real.", "r²SCAN puts the magnetic metals Cr, Fe and Co too low in energy beside many of their compounds, so this crystal's energy above the hull may be too high."], "caution": "Some of these results are doubtful; see the notes after them.", "values": {"magnetic_order": "ferrimagnetic", "kind_of_order_is_decided_in_this_method": true, "net_moment_μB_per_formula_unit": 0.75, "magnetisation_T": 0.094, "site_moments_μB": {"Cr1": -0.71, "Cr2": 0.78}, "spin_polarisation_at_fermi_level_percent": 54, "with_spin_orbit": {"sizes_of_spin_moments_μB": {"Cr": 0.72}, "net_spin_moment_μB_per_formula_unit": 0.72}, "without_it_on_the_same_k_points": {"sizes_of_spin_moments_μB": {"Cr": 0.74}, "net_spin_moment_μB_per_formula_unit": 0.72}, "list_of_orders": [{"order": "the ground state's order (spins opposed in all of the Cr1–Cr2 pairs at 2.44 Å and none of the Cr2–Cr2 pairs at 2.56 Å)", "energy_meV_per_magnetic_atom": 0}, {"order": "spins opposed in 2/3 of the Cr1–Cr2 pairs at 2.44 Å and 2/3 of the Cr2–Cr2 pairs at 2.56 Å (0.2 to 0.6 μB on Cr)", "energy_meV_per_magnetic_atom": 17.0}, {"order": "spins opposed in all of the Cr1–Cr2 pairs at 2.44 Å and all of the Cr2–Cr2 pairs at 2.56 Å (0.2 to 0.7 μB on only half of the Cr)", "energy_meV_per_magnetic_atom": 17.4}]}, "structure": {"origin_choice": 2, "cell": {"a": 11.407}, "sites": [["Ta", "48f", 0.4321, 0.125, 0.125], ["Cr", "16c", 0, 0, 0], ["Cr", "32e", 0.2042, 0.2042, 0.2042], ["N", "16d", 0.5, 0.5, 0.5]], "relaxed_in": "r²SCAN", "starting_structure": "a calculated one from the Materials Project"}, "ground_state": {"method": "r²SCAN", "program": "dft", "energy_above_hull_meV_per_atom": 40}, "notes_on_the_results": {"notes": ["By their coarse meshes of k-points, the list's energies can be several meV off.", "Spins are opposed in all of the Cr1–Cr2 pairs at 2.44 Å and in none of the Cr2–Cr2 pairs at 2.56 Å.", "This is the lowest state found from 33 collinear starts. The list's distances and energies, per Cr, are from rougher runs with fewer k-points, on the structure relaxed from parallel spins. Some spins of a parallel start turned over by themselves, so there is no relaxed parallel state to compare with. The list leaves out the state without moments, which lies at +19.5."]}}